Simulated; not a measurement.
{"formula": "Cu2ZnSiTeS3", "space_group": "Cm", "property": "lattice thermal conductivity", "of": {"temperature_K": 600}, "method": {"name": "the phonons' Boltzmann equation with three-phonon, four-phonon and isotope scattering, and wave-like tunnelling between branches, on forces from r²SCAN", "program": "The DFT code, phono3py 4.13 and FourPhonon 1.3, with our own scripts for the force constants", "known_error": "In our test of r²SCAN near 300 K on 7 crystals with such strongly damped phonons, it was typically a factor of 1.4 from the measured value, and mostly too low."}, "notes": ["Te and S are ordered here on sites with like surroundings, over which a real sample may mix them at random. The conductivity is the ordered model's. Scattering by disorder is left out, so the disordered alloy's may be several times lower, above all where it mixes unlike masses.", "The conductivity is a mean over directions, for the perfect lattice as it is at 0 K, whether or not that survives to this temperature.", "The force constants were fitted to the forces in 178 randomly displaced supercells, with Born charges found by perturbation theory with r²SCAN.", "The strongest bonds set the cubic forces' share, which says little of a loosely held atom.", "The carriers' medians are weighted by the heat that each mode carries, and that of the free path needn't be the product of the other two. These medians follow whichever modes still carry the heat, so more scattering can raise them.", "Branches are counted from the lowest at each wavevector.", "The phonons' mesh has 1,458 wavevectors, and a listed mode's share of the heat is that of all its equivalent wavevectors together. The modes nearest Γ also stand for the longer waves that the mesh misses, so their shares, and those of the lowest frequencies, depend on the mesh. The four-phonon rates are sampled at random, so the lifetime and share of a mode that is scattered mostly that way can be far off.", "Tunnelling between branches is in the conductivity, and is left out of the shares of the heat and of the medians.", "The grains' walls are taken to scatter every phonon. The values by axis within one grain have the bulk crystal's tunnelling.", "Wavevectors q are in the reciprocal axes of the conventional cell.", "The values leave out spin–orbit coupling.", "The remaining notes are on the crystal's structure and ground state.", "r²SCAN puts Cu's and Ag's filled d levels too high, so such a compound's gap is typically 0.6 to 1.1 eV too narrow, and can close."], "caution": "Some of these results are doubtful; see the notes after them.", "structure": {"cell": {"a": 7.723, "b": 7.565, "c": 6.612, "beta": 124.77}, "sites": [["Cu", "4b", 0, 0.2187, 0], ["Zn", "2a", 0.4912, 0, 0.46], ["Si", "2a", 0.9632, 0, 0.4617], ["Te", "2a", 0.3554, 0, 0.7403], ["S", "2a", 0.8618, 0, 0.7052], ["S", "4b", 0.3581, 0.2681, 0.2246]], "relaxed_in": "r²SCAN", "starting_structure": "a calculated one from the Open Quantum Materials Database"}, "values": {"conductivity_W_per_m_K": 2.6, "conductivity_by_axis_W_per_m_K": {"a": 3.0, "b": 2.4, "c": 2.7}, "principal_conductivities_W_per_m_K": [2.4, 2.5, 3.0], "isotopically_pure_conductivity_W_per_m_K": 2.6, "conductivity_in_100_nm_grains_W_per_m_K": 1.5, "conductivity_by_axis_within_one_100_nm_grain_W_per_m_K": {"a": 1.6, "b": 1.5, "c": 1.5}, "frequency_below_which_heat_is_carried_in_100_nm_grains_cm-1": {"50%": 43, "90%": 78}, "percent_of_heat_by_the_lowest_three_branches_in_100_nm_grains": 89, "lattice_thermal_diffusivity_mm2_per_s": 1.3, "isochoric_heat_capacity_MJ_per_m3_K": 2.03, "heat_carriers": {"median_free_path_nm": 61, "median_speed_km_per_s": 2.7, "median_lifetime_ps": 22, "percent_of_heat_capacity_that_carries_half_the_heat": 0.28}, "frequency_below_which_heat_is_carried_cm-1": {"50%": 36, "90%": 60}, "percent_of_heat_by_frequency_cm-1": {"0 to 20": 21, "20 to 30": 14, "30 to 40": 27, "40 to 50": 16, "50 to 60": 12, "60 to 70": 4, "70 to 80": 1, "80 to 90": 1, "over 90": 4}, "percent_of_heat_by_branch": {"1": 34, "2": 36, "3": 24, "4": 0, "5": 1, "6": 1, "7 to 24": 4}, "modes_that_carry_the_most_heat": [{"branch": 1, "at": "q = (1/9, 1/9, 0)", "equivalent_wavevectors": 4, "frequency_cm-1": 19, "speed_km_per_s": 3.2, "lifetime_ps": 73, "percent_of_heat": 3.3}, {"branch": 3, "at": "q = (1/9, 1/9, −1/9)", "equivalent_wavevectors": 4, "frequency_cm-1": 39, "speed_km_per_s": 4.7, "lifetime_ps": 32, "percent_of_heat": 3.2}, {"branch": 2, "at": "q = (1/9, 0, 0)", "equivalent_wavevectors": 2, "frequency_cm-1": 16, "speed_km_per_s": 2.7, "lifetime_ps": 150, "percent_of_heat": 3.2}, {"branch": 3, "at": "q = (1/9, 0, 0)", "equivalent_wavevectors": 2, "frequency_cm-1": 32, "speed_km_per_s": 5.4, "lifetime_ps": 36, "percent_of_heat": 2.9}, {"branch": 3, "at": "q = (1/9, 1/9, 0)", "equivalent_wavevectors": 4, "frequency_cm-1": 38, "speed_km_per_s": 4.7, "lifetime_ps": 28, "percent_of_heat": 2.8}, {"branch": 1, "at": "q = (1/9, 0, −1/9)", "equivalent_wavevectors": 2, "frequency_cm-1": 15, "speed_km_per_s": 2.5, "lifetime_ps": 150, "percent_of_heat": 2.6}, {"branch": 3, "at": "q = (1/9, 0, −1/9)", "equivalent_wavevectors": 2, "frequency_cm-1": 32, "speed_km_per_s": 5.3, "lifetime_ps": 32, "percent_of_heat": 2.5}, {"branch": 2, "at": "q = (1/9, 0, −1/9)", "equivalent_wavevectors": 2, "frequency_cm-1": 15, "speed_km_per_s": 2.6, "lifetime_ps": 130, "percent_of_heat": 2.5}], "heat_capacity_weighted_anharmonic_linewidth_percent_of_frequency": 6.9, "cubic_forces_at_classical_thermal_displacements_percent_of_harmonic": 29, "four_phonon_percent_of_heat_carrying_phonons_scattering": 21, "tunnelling_percent_of_conductivity": 6}, "ground_state": {"method": "r²SCAN", "program": "dft", "energy_above_hull_meV_per_atom": 50, "magnetic_order": "none"}, "notes_on_the_results": {"notes": ["The direction of the lowest principal value lies along b.", "The conductivity would be 27% higher without four-phonon scattering, and unchanged in the relaxation-time approximation.", "Our own correction for the longest sound waves, which phono3py's mesh samples poorly, gives 17% of the conductivity.", "Tunnelling isn't calculated again for the mean values without four-phonon scattering, with one isotope of each element and in grains, but is held at 0.16 W/(m K).", "By the fitted force constants, the lowest optical mode at Γ is 73 cm⁻¹, with 49% of its kinetic energy on Cu, 21% on Zn, 20% on Te and 11% on S; and the lowest mode of the waves that double the cell, at the zone-boundary point q = (1, 0, 0), is 53 cm⁻¹, moving the atoms mostly along b, with 52% of its kinetic energy on Cu and 41% on Te.", "At 600 K its phonons are strongly damped. Heat then also shifts their frequencies, which is left out, and can change the value by a third or more.", "A separate calculation of its harmonic spectrum, by frozen waves, found no imaginary mode at its own wavevectors."]}, "run_times": {"this_property": ["Drawing of randomly displaced supercells: 1 s on 4 vCPUs (AMD EPYC).", "r²SCAN single point, 74 runs: from 9 s (40 atoms, 9 k-points) to 24 s (40 atoms, 24 k-points) on 16 vCPUs (AMD EPYC), summing to 16 min.", "r²SCAN single point, 108 runs: from 16 s (24 atoms, 18 k-points) to 37 s (32 atoms, 12 k-points) on 4 vCPUs (AMD EPYC), summing to 48 min.", "r²SCAN DFPT permittivity and Born charges with their ground state (8 atoms, 128 k-points, further k-points of its own for the field's response): 36 s on 16 vCPUs (AMD EPYC).", "phono3py and FourPhonon, phonon Boltzmann transport with three-phonon scattering and randomly sampled four-phonon processes, after a fit of force constants to given forces (8 atoms, 1,458 three-phonon q-points): 12 min on 16 vCPUs (AMD EPYC).", "Together these used 11 vCPU-hours."]}}